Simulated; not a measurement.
{"formula": "SbSeI", "space_group": "Pnma", "property": "a U for most anions' p and metals' d shells, and the gap", "method": {"name": "ACBN0, starting from the crystal as relaxed in r²SCAN+rVV10", "program": "Octopus 16.4; Quantum ESPRESSO 7.5", "run_in": "PBEsol+U by ACBN0", "as_run": ["Octopus calculated a U, less its J, for each shell below, from its own orbitals and occupations by ACBN0, self-consistently in PBEsol, without spin or spin–orbit coupling and with no atom moved."], "by_quantity": ["band gap: PBEsol with ACBN0's U's"], "in_general": "ACBN0 gives most anions' p shells and most metals' filled or filling d shells a U, from their Hartree–Fock energy, self-consistently in PBEsol without spin–orbit coupling. Its orbitals aren't orthogonalised, which can change gaps by 1 eV. A magnet starts from its ground state's order, and its orbitals' states aren't searched. On 67 crystals, four magnetic, our tests missed measured gaps by 0.5 eV on average, and by up to 2.4. Octopus calculates the U's and the bands, and Quantum ESPRESSO checks the gap with the same U's. Our own scripts read the gaps from them."}, "notes": ["Octopus calculated a U, less its J, for each shell below, from its own orbitals and occupations by ACBN0, self-consistently in PBEsol, without spin or spin–orbit coupling and with no atom moved.", "The band edges were sought on the k-mesh, and at the ground state's own edges and nearest valleys."], "structure": {"cell": {"a": 8.835, "b": 4.141, "c": 10.497}, "sites": [["Sb", "4c", 0.1154, 0.25, 0.1293], ["Se", "4c", 0.3357, 0.25, 0.4537], ["I", "4c", 0.015, 0.25, 0.6741]], "relaxed_in": "r²SCAN+rVV10", "starting_structure": "a measured one from the Crystallography Open Database"}, "values": {"band_gap_by_ACBN0_in_eV": 1.48, "mean_U_of_the_most_electronegative_anion's_p_shell_by_ACBN0_in_eV": 1.4}, "notes_on_the_results": {"notes": ["Hubbard U: Sb 4d 18.28, I 5p 1.40 and Se 4p 1.13 eV. No other shell gets one. A state counts towards a U by its share on that shell, so the U is smaller, often by half, where the shell's band mixes with another.", "Band gap: those U's give 1.48 eV (Quantum ESPRESSO, which checks it, gives 1.48 eV). It is indirect, and the least direct one is 1.53 eV. In plain PBEsol, on the same structure, the gap is 1.29 eV."]}, "run_times": {"this_calculation": ["Octopus, PBEsol ACBN0 self-consistent DFT+U ground state with a second run without U (12 atoms, 16 k-points, 24×52×62 real-space grid): 7.8 min on 16 vCPUs (AMD EPYC)."]}}